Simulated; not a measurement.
{"material": "amorphous Co₈₄Ta₁₀W₆", "nominal_atomic_percent": {"Co": 84.0, "Ta": 10.0, "W": 6.0}, "how_its_cells_were_made": "The learned potential PET-OMat-S 1.0 cooled 4 melts of about 100 atoms (starting temperature 1800 to 2200 K) at 14 to 51 K/ps, with its pressure corrected to DFT's, to 45% of their starting temperature, and then to 300 K in a few ps. VASP, in r²SCAN at one k-point, with collinear spin from a ferromagnetic start, then relaxed each glass's atoms and volume at 0 K. So fast a quench leaves more disorder than a real glass has, and the composition may really crystallise or unmix.", "cell": "Number 1 of 3. One cell's values scatter about the glass's.", "atoms_in_the_cell": {"Co": 84, "Ta": 10, "W": 6}, "structure": {"method": "A learned potential's quench, relaxed in r²SCAN by VASP.", "cubic_cell_side_angstrom": 10.598, "positions_angstrom": {"Co": [[4.02, 5.93, 3.13], [6.64, 1.4, 4.77], [1.16, 1.31, 1.71], [0.92, 4.89, 10.23], [6.1, 7.1, 1.55], [2.88, 7.02, 5.04], [0.24, 3.8, 4.32], [3.28, 1.86, 8.31], [4.79, 4.84, 1.02], [3.47, 2.38, 2.32], [1.52, 7.29, 0.15], [5.27, 6.96, 5.17], [3.17, 5.68, 9.82], [0.57, 10.49, 5.83], [5.93, 7.46, 7.37], [4.27, 8.85, 6.32], [5.81, 1.48, 9.02], [1.4, 5.34, 6.04], [9.86, 8.26, 2.15], [8.21, 6.71, 2.71], [3.56, 7.88, 8.98], [8.94, 8.36, 4.45], [10.16, 6.94, 6.64], [9.17, 4.6, 9.92], [5.29, 9.55, 1.89], [10.28, 0.55, 10.01], [3.71, 10.19, 8.57], [5.0, 0.62, 6.64], [5.69, 2.69, 0.61], [3.94, 7.29, 0.9], [6.76, 4.21, 9.52], [0.9, 9.67, 0.99], [5.54, 9.07, 10.23], [2.81, 0.7, 6.19], [1.33, 3.59, 2.32], [2.46, 5.41, 1.48], [4.29, 8.28, 3.51], [9.57, 1.12, 7.69], [1.28, 0.52, 8.06], [6.93, 3.83, 5.07], [7.32, 0.79, 7.14], [0.28, 2.66, 9.11], [8.14, 2.19, 10.17], [4.38, 2.17, 4.67], [1.91, 1.65, 4.18], [2.05, 0.73, 10.19], [3.06, 10.55, 2.38], [7.57, 8.9, 1.07], [6.76, 0.53, 0.71], [6.27, 5.62, 3.4], [9.92, 1.83, 3.41], [7.63, 8.23, 9.17], [9.19, 0.29, 1.45], [1.34, 9.11, 9.32], [2.08, 4.15, 8.2], [7.94, 10.54, 9.4], [4.74, 4.67, 5.2], [0.63, 8.03, 4.75], [6.66, 8.24, 3.54], [10.12, 6.92, 9.41], [9.38, 4.68, 5.96], [2.88, 3.94, 4.07], [5.67, 2.76, 6.76], [6.13, 5.09, 7.12], [1.5, 6.6, 8.33], [4.64, 10.47, 4.3], [3.15, 3.27, 6.36], [7.71, 2.17, 2.32], [6.43, 9.51, 5.46], [10.48, 4.87, 7.98], [8.77, 2.48, 5.39], [8.64, 4.22, 3.49], [3.16, 9.34, 0.32], [2.51, 9.61, 4.56], [1.5, 5.73, 3.64], [7.55, 10.36, 3.1], [5.47, 1.18, 2.58], [7.95, 8.46, 6.69], [9.98, 6.16, 4.18], [8.31, 6.75, 0.3], [4.33, 0.8, 0.22], [5.58, 3.48, 3.06], [6.02, 9.65, 8.06], [9.61, 8.87, 10.49]], "Ta": [[9.95, 2.95, 1.06], [8.88, 0.07, 5.31], [8.18, 3.28, 7.78], [5.69, 6.42, 9.66], [0.65, 2.57, 6.45], [1.98, 7.87, 2.55], [7.46, 4.56, 1.26], [9.81, 9.21, 7.88], [2.66, 3.13, 0.06], [1.91, 8.6, 6.89]], "W": [[0.37, 10.16, 3.37], [7.68, 6.38, 5.37], [8.16, 6.13, 8.06], [4.58, 3.89, 8.76], [3.73, 5.99, 7.21], [10.3, 5.7, 1.63]]}}, "density": {"method": "The volume that VASP's r²SCAN gave after the learned potential's quench.", "known_error": "Against 31 measured amorphous metals it was 3% high on average, and its root-mean-square error in a change was 9%.", "g_per_cm3": 11.0}}